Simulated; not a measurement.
{"formula": "La3Co2Al3", "space_group": "C2/m", "property": "surface energy and work function", "of": {"face": "(2 0 -1)", "terminations": ["La, with Al at 0.19 Å beneath it as cut", "La, with La at 1.03 Å and Al at 1.22 Å beneath it as cut"]}, "method": {"name": "r²SCAN on a slab", "program": "dft", "known_error": "In our r²SCAN tests, work functions were 0.2 eV too low on average and up to 0.7 (37 faces of 16 crystals), and five elements' mean surface energies within 21% of measurement; compounds' are untested."}, "notes": ["The slab has no spin, so any moment that Co would take up at the face is left out.", "The surface stress is rough: in our test on one face of a metal, it went from 0.8 to 1.9 N/m with the mesh and the thickness.", "The slab's two sides differ, so its energy and stress are their means, and any pair of numbers is in the order of the terminations.", "The slab is bare and stoichiometric. A learned potential (PET-OMat) chose its cut and starting positions, from which r²SCAN relaxed it, with its middle held. A reconstruction may have been missed, and no other thickness was tried.", "The remaining notes are on the crystal's structure and ground state.", "r²SCAN puts the magnetic metals Cr, Fe and Co too low in energy beside many of their compounds, so one that has been made can seem unstable, most of all where that element is among its competing phases."], "values": {"mean_surface_energy_J_per_m2": 1.02, "work_function_eV": [3.12, 2.26], "mean_tensile_surface_stress_averaged_over_directions_N_per_m": 1.0, "outer_atoms_move_out_from_slab_middle_A": [{"La": -0.03}, {"La": -0.15}]}, "structure": {"cell": {"a": 16.234, "b": 4.485, "c": 4.967, "beta": 99.83}, "sites": [["La", "2a", 0, 0, 0], ["La", "4i", 0.1651, 0, 0.5571], ["Co", "4i", 0.2081, 0, 0.0708], ["Al", "2d", 0, 0.5, 0.5], ["Al", "4i", 0.3526, 0, 0.9735]], "relaxed_in": "r²SCAN", "starting_structure": "a calculated one from the Open Quantum Materials Database", "slab": {"atoms": 24, "thickness_A": 13.6, "surface_cell": {"a": 4.49, "b": 9.05, "gamma": 75.6}}}, "ground_state": {"method": "r²SCAN", "program": "dft", "energy_above_hull_meV_per_atom": 60, "magnetic_order": "none"}, "notes_on_the_results": {"notes": ["The cut breaks 20.4 La–Al (3.27 to 3.43 Å), 10.2 La–La (3.51 to 3.75 Å) and 7.6 La–Co (2.63 to 3.34 Å) bonds per nm², for the two new faces together.", "Another cut of this face gives 1.02 J/m²."]}, "run_times": {"this_property": ["The learned potential PET-OMat, first guess at the structure, which DFT may not use (8 atoms): 6 s on 4 vCPUs (AMD EPYC).", "The learned potential PET-OMat, screening and relaxations of candidate slabs, 3 runs (at most 112 atoms): from 38 s (1 face) to 4.7 min (16 faces) on 16 vCPUs, summing to 6.0 min.", "r²SCAN relaxation in a fixed cell (16 atoms, 72 k-points, cell with vacuum, 5 steps): 1.9 min on 4 vCPUs (Intel Xeon 6975P-C).", "r²SCAN relaxation in a fixed cell, 4 runs (cell with vacuum): from 89 s (24 atoms, 36 k-points, 7 steps) to 5.4 min (48 atoms, 25 k-points, 6 steps) on 16 vCPUs (Intel Xeon), summing to 13 min.", "r²SCAN single point, 2 runs: 2.7 min (16 atoms, 143 k-points, cell with vacuum) and 3.1 min (8 atoms, 1,287 k-points) on 4 vCPUs (Intel Xeon).", "r²SCAN single point, 7 runs: from 45 s (8 atoms, 1,274 k-points) to 4.0 min (48 atoms, 49 k-points, cell with vacuum) on 16 vCPUs (Intel Xeon), summing to 13 min.", "r²SCAN single point (16 atoms, 686 k-points): 5 s on one H100 GPU.", "Together these used 9.3 vCPU-hours and 5 s of an H100.", "These runs were for 5 cuts of its faces together."]}}